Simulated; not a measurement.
{"fragment": "CHCN", "formula": "C2HN", "face": "HfN(100)", "about": "Part of a network of reactions for the thermal atomic layer deposition of HfN on itself. The slab was cut from the crystal at rev-vdW-DF2's lattice (a = 4.529 Å), and is 6.9 Å thick, with its lowest 50% of atoms held and Hf and N outermost. In rev-vdW-DF2 it had the lowest surface energy of 6 endings with the film's own formula, of 6 low-index faces that aren't polar, each in its smallest cell. In rev-vdW-DF2's tests of this slab with Cl, CO and an adatom, a finer k-mesh than the energies' moved an energy of adsorption by up to 0.02 eV (1.1%), a wider cell (where the site was the same) by 0.01 eV (0.6%), and more held layers by 0.07 eV (3.0%), where the percentages are of those energies' mean size. Its low work function can bring the program's warning of density in the vacuum, but 7.5 Å more vacuum moved the energies of NH₃, NH₂ and Br by at most 0.001 eV (0.1% of their binding). Vibrations are taken on a rigid slab, so by the reduced mass the stretch of a bond to one of its N, other than H's, can be a quarter or more too low.", "method": "Plane-wave PAW DFT. rev-vdW-DF2 made the structures and vibrations, from starts that learned potentials proposed, and r²SCAN+rVV10, optB88-vdW and RPBE are single points on those structures. optB88-vdW is close kin to rev-vdW-DF2, so their agreement shows little, and RPBE has no dispersion, so it binds large fragments too weakly. A star marks what is adsorbed. Each fragment is alone in its cell on a clean face, where a film that grows is crowded and rough. Energies are electronic, with no zero-point energy unless they say so. The slab is Hf40N40, with its lowest 40 atoms held, in a cell of 1.03 nm² by 22.5 Å, with a dipole correction. Its k-mesh is 2×2 shifted for structures and 3×3 for energies, which are extrapolated from a Gaussian smearing of 0.2 eV. Each energy had a search for lower electronic states. rev-vdW-DF2's also tested for a magnet, and the other methods have spin only where it found one. Free molecules and solids were relaxed in rev-vdW-DF2 too, in cells and meshes of their own, and each method has one cutoff for them and the slab. Atoms count as bonded within 1.22 times the sum of their covalent radii plus 0.1 Å, and hollows of different stacking aren't told apart. Wavenumbers are with the slab held still, so by the reduced mass the stretch of a bond to one of its atoms is too low, by up to about half where that atom is much the lighter.", "search": "The learned potential PET-MAD relaxed 112 starts, which were made by docking it at random sites. It then tried 64 changes to the lowest. Another learned potential relaxed 144 more starts. DFT relaxed 2 of the proposed structures.", "known_errors": ["Against 9 binding energies of H, O and small molecules on Ru, Rh and Ir, derived from measurements, the mean absolute error was 0.33 eV (29% of the mean size) in rev-vdW-DF2, 0.49 (43%) in r²SCAN+rVV10, 0.33 (29%) in optB88-vdW and 0.29 (25%) in RPBE. In rev-vdW-DF2, all of them were too strong. RPBE's error is mostly that of NH₃ and two alkanes, which it binds too weakly or not at all. In rev-vdW-DF2, 7 differences between them of over 0.2 eV (0.61 on average) were 25% off, and 100% had the right sign. So rev-vdW-DF2 missed our pass mark (0.2 eV and 25%, with differences under 50% off and 85% right in sign). Trends between faces are barely tested. No measured case had a halogen, a precursor or a large ligand, or was on Mo or a compound.", "A random 75 early fragments were searched again, about three times as hard and from another seed. In rev-vdW-DF2 that found a state over 0.1 eV lower (3% of a mean formation energy) in 6 of them, by at most 0.8 eV. The larger ones among them had had about 50 to 65 starts on PET-MAD, where later ones have 112."], "formation_energy_eV": {"reaction": "2 CH4(g) + NH3(g) → CHCN* + 5 H2(g)", "rev-vdW-DF2": 2.18, "r²SCAN+rVV10": 2.18, "optB88-vdW": 1.88, "RPBE": 2.8, "range": "0.92 eV, 41% of their mean size (0.30 eV without RPBE)", "signs": "agree"}, "in_rev-vdW-DF2": {"bonded": "C to 1 Hf; C to 2 Hf; N to 1 Hf", "bonds_to_the_slab_Å": {"C1–Hf(s)": [2.24], "C3–Hf(s)": [2.79, 2.81], "N4–Hf(s)": [2.12]}, "own_bonds_Å": {"C1–H2": 1.09, "C1–C3": 1.33, "C3–N4": 1.22}, "bader_charge_e": -1.2, "bader_charges_e": {"C1": -0.4, "H2": 0.05, "C3": 0.54, "N4": -1.39}, "work_function_eV": {"clean": 2.87, "with_it": 3.47}, "d_band_centre_of_the_bonded_atoms_when_clean_eV": 1.44, "largest_move_of_a_slab_atom_Å": 0.27, "wavenumbers_cm-1": "102 156 176 378 408 417 540 603 902 1180 1903 3116", "poses_and_their_eV_above_it_on_the_structures_mesh": [["C to 1 Hf; C to 2 Hf; N to 1 Hf", 0.0], ["C to 2 Hf; C to 1 Hf; N to 1 Hf", 0.21]], "structure_Å": "C1 0.00 0.00 2.34; H2 -0.20 0.61 3.22; C3 0.42 -1.26 2.40; N4 0.80 -2.40 2.19; Hf(s) -0.11 0.31 0.12; Hf(s) 0.92 -2.76 0.10"}, "run_times": ["a search for a fragment's poses with the learned potential PET-MAD (84 atoms): 443 s on 16 vCPUs (AMD EPYC).", "relaxations with a learned potential, and not DFT (84 atoms): 12 s on one shared H100.", "rev-vdW-DF2 relaxation of a slab, 3 runs (80 to 84 atoms): 41 to 136 s each on 16 vCPUs (AMD EPYC, Intel Xeon).", "rev-vdW-DF2 single point on a slab, with a search for lower electronic states, 3 runs (80 to 84 atoms): 29 to 457 s each on 16 vCPUs (AMD EPYC).", "r²SCAN+rVV10 single point on a slab, with a search for lower electronic states, 2 runs (80 to 84 atoms): 399 to 606 s each on 16 vCPUs (Intel Xeon).", "optB88-vdW single point on a slab, with a search for lower electronic states, 2 runs (80 to 84 atoms): 164 to 264 s each on 16 vCPUs (Intel Xeon).", "RPBE single point on a slab, with a search for lower electronic states, 2 runs (80 to 84 atoms): 51 s each on 16 vCPUs (AMD EPYC).", "rev-vdW-DF2 force constants of an adsorbate by finite differences in the DFT code (84 atoms): 749 s on 16 vCPUs (Intel Xeon)."]}